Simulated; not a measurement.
{"formula": "Co4RhPd", "space_group": "F-43m", "property": "plasma frequency and Fermi velocity", "method": {"name": "r²SCAN", "program": "The DFT code and BoltzTraP2 26.3.1", "known_error": "In our tests on 28 metals, its plasma frequencies missed the measured ones by 13% in the median and were mostly too high, most of all in the magnets Fe and FeSn, at 1.7 and 2.6 times the measured."}, "notes": ["BoltzTraP2 interpolated the bands from 256 irreducible k-points. The sums over the Fermi surface are at 300 K, without spin–orbit coupling. The plasma frequency is Drude's, unscreened. All electrons are taken to have one mean free path λ, which isn't calculated. Correlations that make electrons heavier are left out.", "These are the figures of the magnetic order that is given, and can change much with that order.", "The remaining notes are on the crystal's structure and ground state.", "r²SCAN puts the magnetic metals Cr, Fe and Co too low in energy beside many of their compounds, so one that has been made can seem unstable, most of all where that element is among its competing phases.", "r²SCAN can give a metal moments that are too large, or that the real one lacks, and can choose the wrong order."], "caution": "The crystal's structure or ground state is in some doubt; see the notes after the results.", "values": {"plasma_frequency_eV": 5.76, "rms_fermi_velocity_1e5_m_per_s": 4.09, "resistivity_times_mean_free_path_1e-16_ohm_m2": 8.69, "spin_polarisation_of_current_percent": 58}, "structure": {"cell": {"a": 6.642}, "sites": [["Co", "16e", 0.6253, 0.6253, 0.6253], ["Rh", "4a", 0, 0, 0], ["Pd", "4c", 0.25, 0.25, 0.25]], "relaxed_in": "r²SCAN", "starting_structure": "a calculated one from the Alexandria database"}, "ground_state": {"method": "r²SCAN", "program": "dft", "energy_above_hull_meV_per_atom": 13, "magnetic_order": "ferromagnetic"}, "notes_on_the_results": {"notes": ["The mean plasma frequency is 5.11 eV for the majority spin and 2.65 eV for the minority spin, which add in squares. In these sums the two spins have 0.12 and 0.81 states per eV and atom, with root-mean-square velocities of 10.1 and 2.02 × 10⁵ m/s. With one relaxation time, the current's spin polarisation is 58%, in favour of the majority spin.", "The remaining notes are on the crystal's structure and ground state.", "The ground state leaves out spin–orbit coupling, which is strong on Rh, and can change or remove the moments, and with them the order and any gap."]}, "run_times": {"this_property": ["r²SCAN single point with band energies, 2 runs (6 atoms, 11×11×11 k-mesh, spin-polarised): 20 s (bands at 45 k-points) and 26 s (bands at 104 k-points) on 4 vCPUs (Intel Xeon).", "r²SCAN single point with band energies, 3 runs (6 atoms, 11×11×11 k-mesh, spin-polarised): from 13 s (bands at 256 k-points) to 21 s (bands at 320 k-points) on 16 vCPUs (AMD EPYC), summing to 54 s.", "BoltzTraP2, band interpolation and Boltzmann transport, 3 runs (6 atoms, 10 bands): from 20 s (45 irreducible k-points) to 23 s (104 irreducible k-points) on 4 vCPUs (AMD EPYC), summing to 64 s.", "Together these used 22 vCPU-minutes."]}}